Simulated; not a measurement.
{"formula": "C14H15BrN2O", "space_group": "P-1", "property": "effective masses", "method": {"name": "r²SCAN+rVV10 without spin–orbit coupling or phonons, as the bare bands' conductivity masses, averaged over each edge's carriers at 300 K", "program": "The DFT code and BoltzTraP2 26.3.1"}, "notes": ["A carrier's mass is the harmonic mean over directions.", "The distance to the next band is the least at one k-point, among the states within 0.1 eV of the edge.", "A density-of-states mass gives the effective density of states at 300 K, and can lie under the conductivity mass where a band isn't parabolic.", "Coordinates of k are in the reciprocal axes of the conventional cell.", "The remaining notes are on the crystal's structure and ground state.", "In a crystal of molecules, the gap in r²SCAN+rVV10 was typically 35 to 45% narrower than by G₀W₀ in our tests."], "structure": {"cell": {"a": 7.057, "b": 9.321, "c": 10.123, "alpha": 97.9, "beta": 98.76, "gamma": 108.62}, "sites": [["C", "2i", -0.0056, 0.4912, 0.1713], ["C", "2i", 0.0229, 0.3508, 0.1692], ["C", "2i", 0.0259, 0.8544, 0.229], ["C", "2i", 0.0746, 0.6045, 0.2905], ["C", "2i", 0.0862, 0.7618, 0.3233], ["C", "2i", 0.1284, 0.3201, 0.2852], ["C", "2i", 0.1859, 0.5737, 0.4056], ["C", "2i", 0.2016, 0.8173, 0.4542], ["C", "2i", 0.2111, 0.4312, 0.4046], ["C", "2i", 0.2349, 0.1154, 0.9417], ["C", "2i", 0.341, 0.3239, 0.8186], ["C", "2i", 0.3767, 0.7243, 0.6414], ["C", "2i", 0.457, 0.2153, 1.0016], ["C", "2i", 0.4736, 0.7125, 0.1173], ["H", "2i", 0.0382, 0.7377, 0.9233], ["H", "2i", 0.0849, 0.4848, 0.9186], ["H", "2i", 0.1447, 0.2079, 0.2808], ["H", "2i", 0.1415, 0.0969, 0.0181], ["H", "2i", 0.221, 0.0017, 0.8857], ["H", "2i", 0.2928, 0.4068, 0.4935], ["H", "2i", 0.2819, 0.7305, 0.716], ["H", "2i", 0.3257, 0.3222, 0.7093], ["H", "2i", 0.3481, 0.4382, 0.8679], ["H", "2i", 0.3371, 0.6092, 0.0875], ["H", "2i", 0.4418, 0.7963, 0.1893], ["H", "2i", 0.4238, 0.6244, 0.6456], ["H", "2i", 0.4524, 0.8513, 0.9601], ["H", "2i", 0.5129, 0.8283, 0.6653], ["H", "2i", 0.464, 0.3047, 0.0866], ["O", "2i", 0.1506, 0.9763, 0.2145], ["N", "2i", 0.1674, 0.2023, 0.8455], ["N", "2i", 0.2613, 0.7064, 0.5052], ["Br", "2i", 0.2696, 0.0119, 0.5623]], "relaxed_in": "r²SCAN+rVV10", "starting_structure": "a measured one from the Crystallography Open Database"}, "values": {"electron_mass_mₑ": 5.4, "electron_masses_by_direction_mₑ": {"at 7° from [110]": 2.4, "at 7° from c": 11, "at 17° from [1−10]": 25}, "electron_density_of_states_mass_mₑ": 6.3, "effective_density_of_conduction_states_at_300_K_per_cm3": 4e+20, "conduction_bottom_at": "zone-boundary point k = (−0.5, 0.5, 0.5)", "distance_to_the_next_conduction_band_eV": 0.07, "hole_mass_mₑ": 22, "hole_masses_by_direction_mₑ": {"at 10° from [1−10]": 13, "at 25° from the normal to the bc plane": 28, "at 11° from c": 40}, "hole_density_of_states_mass_mₑ": 13, "effective_density_of_valence_states_at_300_K_per_cm3": 1.2e+21, "valence_top_at": "zone-boundary point k = (0, 0.5, 0)", "distance_to_the_next_valence_band_eV": 0.0}, "ground_state": {"method": "r²SCAN+rVV10", "program": "dft", "energy_above_hull_meV_per_atom": 207, "magnetic_order": "none"}, "notes_on_the_results": {"notes": ["The remaining notes are on the crystal's structure and ground state.", "Its volume ends 6% smaller than in the measured structure from which it began. The calculation leaves out thermal and zero-point expansion."], "on_the_method": {"known_error": "We have no test on crystals of molecules or on bands as narrow as its electrons' and holes', whose masses depend strongly on the functional, and whose real carriers often hop as small polarons."}}, "run_times": {"this_property": ["r²SCAN+rVV10 single point with band energies, 6 runs (66 atoms, 18 k-points): from 14 s (bands at 1 k-point) to 2.1 min (bands at 320 k-points) on 16 vCPUs (Intel Xeon), summing to 6.0 min.", "BoltzTraP2, band interpolation and Boltzmann transport (66 atoms, 5 bands, 429 irreducible k-points): 6 s on 4 vCPUs (AMD EPYC).", "Together these used 96 vCPU-minutes."]}}